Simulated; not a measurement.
{"material": "amorphous In₇₃Si₁₄W₁₃ oxide", "nominal_atomic_percent": {"In": 26.4, "O": 63.83, "Si": 5.06, "W": 4.7}, "how_its_cells_were_made": "The learned potential PET-MAD-S 1.6 cooled 6 melts of about 99 atoms (starting temperature 2800 to 3500 K) at 62 to 76 K/ps, with its pressure corrected to DFT's, to 45% of their starting temperature, and then to 300 K in a few ps. VASP, in r²SCAN+rVV10 without spin, then relaxed each glass's atoms and volume at 0 K. Springs kept the hot anions from pairing. So fast a quench leaves more disorder than a real glass has, and the composition may really crystallise or unmix.", "cell": "Number 1 of 6. One cell's values scatter about the glass's.", "atoms_in_the_cell": {"In": 26, "O": 64, "Si": 5, "W": 5}, "structure": {"method": "A learned potential's quench, last relaxed in r²SCAN+rVV10 by our DFT code.", "cubic_cell_side_angstrom": 11.045, "positions_angstrom": {"In": [[4.15, 9.86, 7.17], [4.61, 6.45, 7.5], [6.82, 3.65, 1.9], [1.78, 0.95, 7.11], [4.34, 5.55, 0.19], [1.85, 3.45, 0.15], [2.57, 6.79, 5.08], [2.03, 10.57, 10.42], [4.79, 3.09, 9.15], [5.79, 6.59, 2.96], [8.51, 1.26, 4.03], [10.98, 9.36, 4.36], [8.76, 4.87, 4.15], [2.79, 0.62, 4.05], [9.52, 4.7, 10.65], [3.93, 4.02, 3.73], [0.73, 6.04, 2.06], [8.36, 1.19, 0.36], [9.54, 10.69, 7.06], [3.31, 8.68, 2.16], [0.26, 0.73, 1.72], [7.09, 6.21, 9.62], [8.34, 7.19, 6.79], [1.83, 7.03, 10.03], [4.87, 8.79, 10.45], [9.46, 4.12, 7.33]], "O": [[2.89, 2.74, 7.56], [0.05, 4.33, 0.81], [9.38, 5.65, 5.96], [7.75, 8.16, 4.99], [7.4, 3.01, 3.94], [5.91, 4.64, 10.27], [7.52, 5.46, 2.7], [6.79, 8.09, 10.61], [10.51, 8.26, 2.66], [10.76, 5.01, 3.57], [5.0, 4.65, 2.05], [2.74, 5.5, 6.93], [4.4, 5.91, 4.46], [7.77, 2.88, 6.69], [3.29, 0.12, 5.9], [10.81, 1.07, 7.95], [4.71, 7.37, 1.25], [5.0, 8.56, 3.72], [0.43, 9.93, 0.66], [0.48, 3.86, 6.81], [9.32, 0.91, 2.17], [5.5, 9.87, 8.73], [3.72, 7.98, 6.45], [1.08, 2.71, 9.38], [10.38, 1.12, 10.65], [4.97, 2.82, 5.14], [3.97, 2.7, 0.16], [0.71, 7.7, 5.69], [6.0, 1.6, 1.53], [3.18, 4.39, 9.46], [1.41, 1.93, 5.2], [5.72, 1.47, 8.48], [7.04, 10.82, 3.49], [5.43, 4.36, 7.45], [6.8, 5.23, 5.36], [8.87, 5.6, 8.76], [2.03, 1.22, 0.67], [2.06, 7.39, 3.13], [1.13, 10.68, 3.33], [2.69, 10.8, 8.55], [3.53, 2.16, 2.8], [0.88, 5.36, 9.07], [5.9, 10.02, 5.83], [9.83, 8.55, 7.34], [9.46, 10.75, 5.0], [3.81, 10.72, 2.44], [9.52, 3.06, 9.11], [7.2, 8.14, 2.27], [1.24, 8.23, 8.44], [8.23, 3.25, 0.51], [0.75, 2.61, 2.76], [4.37, 10.94, 11.04], [7.74, 10.98, 7.78], [6.56, 7.07, 7.79], [7.11, 0.07, 10.37], [9.9, 2.96, 4.88], [9.09, 8.92, 0.54], [2.8, 8.75, 0.04], [2.01, 4.57, 4.41], [2.36, 5.5, 0.73], [8.35, 6.36, 0.37], [0.22, 7.3, 0.4], [4.05, 6.99, 9.49], [0.6, 10.07, 6.5]], "Si": [[10.59, 8.64, 1.08], [7.85, 7.88, 0.82], [6.56, 0.13, 8.85], [0.44, 8.52, 7.1], [10.68, 1.96, 9.31]], "W": [[4.27, 1.2, 1.24], [6.53, 9.35, 4.34], [0.58, 3.35, 4.34], [1.88, 4.27, 7.95], [6.32, 3.67, 5.99]]}}, "density": {"method": "The volume that VASP's r²SCAN+rVV10 gave after the learned potential's quench.", "known_error": "It was 4% from the measured density (root mean square) in 45 oxide glasses and dense films.", "g_per_cm3": 6.25}, "thermal_conductivity": {"method": "Calculated by the harmonic theory of Allen and Feldman, in r²SCAN+rVV10 without spin, by our plane-wave PAW DFT code. That relaxed the cell's atoms again at its volume, to 0.003 eV/Å, and found its force constants by perturbation theory, at 500 eV and Γ. They were interpolated to 4×4×4 wavevectors, with the long-ranged forces of the Born charges. A mode's diffusivity sums its couplings to the others by the heat flux, and we gave that sum's delta function a Gaussian's standard deviation of 1.1 meV, which is four spacings of the lower half of the modes. The modes have Bose–Einstein statistics, and the structure is frozen at every temperature. Anharmonicity, the long free paths of sound waves, any electrons' heat and a film's interfaces are left out.", "known_error": "It usually reads low, and it failed its check on films. For about 55 bulk oxide glasses at room temperature, it gave a median 0.8 of the measured value, and 0.65 to 1.1 for eight in ten. About a quarter of those were measured as diffusivities, which we multiplied by our own heat capacities. For 19 oxide and nitride films the median was 0.8 too, but that range was 0.5 to 1.6, and it predicted the changes between one laboratory's films no better than assuming none. In–Zn and In–Ga–Zn oxides read 0.45 to 0.75, and no oxide of Hf or Zr could be checked. Other temperatures are nearly unchecked, and the cold values can be much lower still, as Si₃N₄'s was at 100 K.", "at_300_k_w_per_m_k": 0.632, "along_x_y_and_z_at_300_k_w_per_m_k": [0.674, 0.59, 0.633], "by_temperature_w_per_m_k": {"100 K": 0.384, "150 K": 0.487, "200 K": 0.554, "250 K": 0.6, "300 K": 0.632, "400 K": 0.673, "500 K": 0.695, "600 K": 0.709}}, "dielectric_response": {"method": "Perturbation theory in r²SCAN+rVV10 by our DFT code, on a shifted 2×2×2 mesh, with the ions' part from the harmonic modes at Γ. One soft mode can dominate that part in a cell.", "known_error": "These weren't themselves checked against measurements. In 356 oxide cells both constants were a median 2% above those of a method in VASP, whose static constant erred by about 25% against measured oxides. That one was 1.6 to 1.8 times too high for five of nine films with much La or Zr, and only 0.4 to 0.6 of the four highest measured constants, those of Nb₂O₅, SrTa₂O₆, LaLuO₃ and a bismuth borate.", "electronic_dielectric_constant": 3.95, "static_dielectric_constant": 13.6, "mean_born_charges_e": {"In": 3.32, "O": -2.04, "Si": 3.35, "W": 5.48}}, "run_times": ["r²SCAN+rVV10 relaxation, perturbation theory with a field and Allen–Feldman sums in our DFT code (100 atoms): 573 s on 16 vCPUs (AMD EPYC)."]}